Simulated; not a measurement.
{"formula": "CaPdZn2Ga", "space_group": "Imm2", "property": "relaxed structure and formation energy", "method": {"name": "r²SCAN", "program": "dft", "known_error": "On alloys and other crystals with few anions or none in our tests, it missed measured formation enthalpies by 0.05 eV per atom and volumes by 1.5% on average. Its competing phases and elements may have used any of our builds. Put on one zero, their energies agreed within 0.13 meV per atom in nine of ten, but about one magnetic run in fifty ended in another state."}, "notes": ["A learned potential took the relaxation's first steps, and DFT finished it. No distortion of lower symmetry was looked for, except any that an order of spins or orbitals brings, so the crystal may be unstable against one.", "The hull is built from a list of measured and predicted phases of these elements, in the same method. Most of those were relaxed by a learned potential and then loosely by DFT, which in a few left the potential's cell as it was.", "In our tests the cohesive energies of 22 transition metals missed by 0.4 eV per atom on average, and a compound carries its elements' errors in proportion.", "The states at the Fermi level are averaged over about 0.1 eV.", "A label such as Zn1 counts that element's sites, in the structure's order.", "Our list of phases has no other structure of this formula, so none was compared."], "structure": {"cell": {"a": 4.271, "b": 4.278, "c": 10.259}, "sites": [["Ca", "2a", 0, 0, 0], ["Pd", "2b", 0, 0.5, 0.2544], ["Zn", "2a", 0, 0, 0.6218], ["Zn", "2b", 0, 0.5, 0.7493], ["Ga", "2a", 0, 0, 0.3796]], "relaxed_in": "r²SCAN", "before_relaxation": {"source": "a calculated one from the Alexandria database", "space_group": "Imm2", "cell": {"a": 4.165, "b": 4.175, "c": 11.011}, "sites": [["Ca", "2a", 0, 0, 0], ["Pd", "2b", 0, 0.5, 0.2538], ["Zn", "2a", 0, 0, 0.6139], ["Zn", "2b", 0, 0.5, 0.7478], ["Ga", "2a", 0, 0, 0.3857]]}}, "values": {"formation_energy_eV_per_atom": -0.477, "energy_above_hull_meV_per_atom": 75, "cohesive_energy_eV_per_atom": 2.87, "band_gap_eV": 0.0, "states_at_fermi_level_per_eV_per_atom": 0.41, "unenhanced_sommerfeld_coefficient_mJ_per_K2_per_mol_of_atoms": 0.98, "density_g_per_cm3": 6.15, "volume_Å3_per_atom": 18.75, "magnetic_order": "none", "dimensions_of_bonding": 3, "is_polar": true, "nearest_neighbours_Å": {"Zn–Ga": 2.48, "Pd–Ga": 2.5, "Zn–Zn": 2.51, "Ca–Ga": 3.27}, "neighbours": {"Ca": "4 Ga at 3.27 Å, 8 Zn (4 at 3.27, 2 at 3.33 and 2 at 3.35 Å) and 4 Pd (2 at 3.30 and 2 at 3.37 Å)", "Pd": "2 Ga at 2.50 Å, 6 Zn (2 at 2.53 and 4 at 3.02 Å) and 4 Ca (2 at 3.30 and 2 at 3.37 Å) [distorted cuboctahedron]", "Zn1": "1 Ga at 2.48 Å, 2 Zn at 2.51 Å, 2 Pd at 2.53 Å and 4 Ca at 3.27 Å", "Zn2": "2 Zn at 2.51 Å, 2 Ga at 2.52 Å, 4 Pd at 3.02 Å and 4 Ca (2 at 3.33 and 2 at 3.35 Å) [distorted cuboctahedron]", "Ga": "3 Zn (1 at 2.48 and 2 at 2.52 Å), 2 Pd at 2.50 Å and 4 Ca at 3.27 Å"}, "lowest_mixture_of_other_formulas": [{"formula": "CaPd2Zn3", "space_group": "P6/mmm", "share_of_atoms": 0.429, "formation_energy_eV_per_atom": -0.596, "structure_is_by_analogy": true}, {"formula": "CaGa2", "space_group": "P6_3/mmc", "share_of_atoms": 0.3, "formation_energy_eV_per_atom": -0.601, "structure_is_from": "the Materials Project"}, {"formula": "Ca2Pd4Zn13", "space_group": "R3m", "share_of_atoms": 0.271, "formation_energy_eV_per_atom": -0.43, "structure_is_from": "our own calculations"}], "energy_above_that_mixture_meV_per_atom": 75}, "notes_on_the_results": {"notes": ["The formation energy is relative to fcc Ca, fcc Pd (ferromagnetic in r²SCAN, unlike the real metal; the moments lower that metal by about 10 meV per Pd atom), hcp Zn and α-Ga.", "No lower state came from starting with parallel spins."]}, "run_times": {"relaxation_and_ground_state": ["The learned potential PET-MAD, first guess at the structure, which DFT may not use (5 atoms): 11 s on 4 vCPUs (Intel Xeon).", "r²SCAN single point, 5 runs (5 atoms): from 8 s (320 k-points, light settings) to 19 s (972 k-points) on 4 vCPUs (AMD EPYC), summing to 59 s.", "r²SCAN relaxation (5 atoms, 432 k-points, 6 steps): 17 s on 4 vCPUs (AMD EPYC).", "r²SCAN relaxation (5 atoms, 972 k-points, 6 steps): 17 s on 16 vCPUs (AMD EPYC).", "r²SCAN single point with band energies (5 atoms, 480 k-points, bands at 348 k-points): 15 s on 4 vCPUs (AMD EPYC).", "Together these used 11 vCPU-minutes."]}}